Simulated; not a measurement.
{"material": "amorphous Al₀.₆Mg₀.₄O₀.₉₅N₀.₂₄ on 4H-SiC", "family": "amorphous insulators on GaN and silicon carbide", "design": {"channel": "4H-SiC", "host": "Al", "guest": "Mg", "share": 0.4, "nitrogen": 0.2}, "what": "one periodic stack of amorphous Al₀.₆Mg₀.₄O₀.₉₅N₀.₂₄ and 4H-SiC(0001), with two interfaces", "formula": "Al33Mg22C120H24N15O61Si120", "method": "Quenched from the melt with the learned potential PET-MAD, and partly relaxed in r²SCAN with the channel's inner planes held. The barriers use this stack's line-up, HSE06 edges for the channel, and dielectric-dependent PBE0 edges for the vibrating glass. The channel is two mirrored halves, whose backs are capped with hydrogen and face each other across a gap.", "check_against_measurements": {"summary": "Barriers for holes were compared with 18 photoemission values from three groups, mostly of simple oxides on GaN. A change of insulator within one group's values was 0.63 eV off, against 1.03 eV for predicting no change, but among the metal oxides alone it was hardly better than predicting no change. Barriers for electrons failed the same check (1.6 eV off, no better than no change), and oxynitrides, the interface's own dipole and the other properties are unchecked.", "properties": {"barrier for holes": {"bar": "missed, with an error in a change of 0.63 eV, where 0.5 was allowed and predicting no change gives 1.03", "least_change_taken_as_resolved": "0.65 eV"}}, "failed": {"barrier for electrons": "an error in a change of 1.63 eV, against a bar of 0.50 and 1.60 for predicting no change"}}, "known_limit": "Against 12 measured cases on GaN and SiC, ten of this method's conduction edges were within about 0.8 eV, as often high as low. MgO's was about 3 eV too low, and that of an oxide of Al and Ti 1.5 eV too high. So a change in the barrier for electrons between insulators was no better than predicting none.", "caveats": ["By our own rule, a cell is partly crystallised if its cations' strongest Bragg peak is over half a perfect crystal's. Glassy ones have 0.15 to 0.4 of it, and some lie between.", "The hybrid's gaps of these glasses can miss those of real films by about 2 eV either way. Silica's is 9.9 eV against a measured 8.9 (Afanas'ev and Stesmans, 2000), and MgO's barriers on GaN are 2.3 eV for holes and 0.1 for electrons, against a measured 1.2 and 2.8 (Supardan and colleagues, 2019)."], "against_photoemission": "This very pair wasn't compared. In the check's Al₂O₃ on 4H-SiC, the insulator's conduction edge over the channel's valence edge is 0.82 eV below one group's measured value, and the barrier for holes is 0.71 eV above one group's measured value. Nitrogen moves the valence edge, and this design may miss by another amount.", "quench_ps": 14.1, "partly_crystallised": false, "strongest_bragg_peak_of_the_cations": 0.245, "barriers_ev": {"electrons": 0.732, "holes": 1.417}, "r2scan_gap_at_one_k_point_ev": 2.579, "largest_force_left_ev_angstrom": 0.12, "structure_from_learned_potential": {"lattice_angstrom": [[9.228, 5.328, 0.0], [-9.228, 5.328, 0.0], [0.0, 0.0, 45.342]], "sites_fractional": [["Si", 0.0043, 0.5062, 0.6057], ["Si", 0.1764, 0.8352, 0.6023], ["Si", 0.0084, 0.9978, 0.6054], ["Si", 0.17, 0.3345, 0.6051], ["Si", 0.3374, 0.6691, 0.6027], ["Si", 0.3406, 0.1722, 0.604], ["Si", 0.5032, 0.5016, 0.6036], ["Si", 0.6669, 0.8374, 0.6053], ["Si", 0.5065, 0.0069, 0.6043], ["Si", 0.6768, 0.34, 0.6074], ["Si", 0.8333, 0.6683, 0.6034], ["Si", 0.8394, 0.1688, 0.6068], ["C", 0.1699, 0.6661, 0.5897], ["C", 0.3396, 0.0056, 0.59], ["C", 0.1699, 0.1674, 0.591], ["C", 0.3366, 0.5005, 0.5909], ["C", 0.503, 0.8381, 0.5898], ["C", 0.5085, 0.3381, 0.5909], ["C", 0.6681, 0.6701, 0.5906], ["C", 0.84, 0.0017, 0.5925], ["C", 0.6746, 0.1729, 0.592], ["C", 0.8378, 0.5037, 0.5912], ["C", 0.0039, 0.8323, 0.5908], ["C", 0.0034, 0.3373, 0.5921], ["Si", 0.1667, 0.666, 0.5484], ["Si", 0.3348, 0.0013, 0.5486], ["Si", 0.1667, 0.1665, 0.5491], ["Si", 0.3337, 0.4997, 0.5488], ["Si", 0.5007, 0.8345, 0.5486], ["Si", 0.502, 0.3341, 0.549], ["Si", 0.6666, 0.6672, 0.5487], ["Si", 0.8346, 0.0006, 0.5497], ["Si", 0.6683, 0.1681, 0.5496], ["Si", 0.8337, 0.5, 0.5491], ["Si", 0.0003, 0.8333, 0.5487], ["Si", 0.0001, 0.3339, 0.5496], ["C", 0.1667, 0.5, 0.5351], ["C", 0.3333, 0.8333, 0.5351], ["C", 0.1667, 1.0, 0.5351], ["C", 0.3333, 0.3333, 0.5351], ["C", 0.5, 0.6667, 0.5351], ["C", 0.5, 0.1667, 0.5351], ["C", 0.6667, 0.5, 0.5351], ["C", 0.8333, 0.8333, 0.5351], ["C", 0.6667, 1.0, 0.5351], ["C", 0.8333, 0.3333, 0.5351], ["C", 0.0, 0.6667, 0.5351], ["C", 0.0, 0.1667, 0.5351], ["Si", 0.1667, 0.5, 0.4933], ["Si", 0.3333, 0.8333, 0.4933], ["Si", 0.1667, 1.0, 0.4933], ["Si", 0.3333, 0.3333, 0.4933], ["Si", 0.5, 0.6667, 0.4933], ["Si", 0.5, 0.1667, 0.4933], ["Si", 0.6667, 0.5, 0.4933], ["Si", 0.8333, 0.8333, 0.4933], ["Si", 0.6667, 1.0, 0.4933], ["Si", 0.8333, 0.3333, 0.4933], ["Si", 0.0, 0.6667, 0.4933], ["Si", 0.0, 0.1667, 0.4933], ["C", 0.1667, 0.6667, 0.4794], ["C", 0.3333, 0.0, 0.4794], ["C", 0.1667, 0.1667, 0.4794], ["C", 0.3333, 0.5, 0.4794], ["C", 0.5, 0.8333, 0.4794], ["C", 0.5, 0.3333, 0.4794], ["C", 0.6667, 0.6667, 0.4794], ["C", 0.8333, 0.0, 0.4794], ["C", 0.6667, 0.1667, 0.4794], ["C", 0.8333, 0.5, 0.4794], ["C", 0.0, 0.8333, 0.4794], ["C", 0.0, 0.3333, 0.4794], ["Si", 0.1667, 0.6667, 0.4378], ["Si", 0.3333, 0.0, 0.4378], ["Si", 0.1667, 0.1667, 0.4378], ["Si", 0.3333, 0.5, 0.4378], ["Si", 0.5, 0.8333, 0.4378], ["Si", 0.5, 0.3333, 0.4378], ["Si", 0.6667, 0.6667, 0.4378], ["Si", 0.8333, 0.0, 0.4378], ["Si", 0.6667, 0.1667, 0.4378], ["Si", 0.8333, 0.5, 0.4378], ["Si", 0.0, 0.8333, 0.4378], ["Si", 0.0, 0.3333, 0.4378], ["C", 1.0, 0.5, 0.424], ["C", 0.1667, 0.8333, 0.424], ["C", 0.0, 0.0, 0.424], ["C", 0.1667, 0.3333, 0.424], ["C", 0.3333, 0.6667, 0.424], ["C", 0.3333, 0.1667, 0.424], ["C", 0.5, 0.5, 0.424], ["C", 0.6667, 0.8333, 0.424], ["C", 0.5, 1.0, 0.424], ["C", 0.6667, 0.3333, 0.424], ["C", 0.8333, 0.6667, 0.424], ["C", 0.8333, 0.1667, 0.424], ["Si", 1.0, 0.5, 0.3823], ["Si", 0.1667, 0.8333, 0.3823], ["Si", 0.0, 0.0, 0.3823], ["Si", 0.1667, 0.3333, 0.3823], ["Si", 0.3333, 0.6667, 0.3823], ["Si", 0.3333, 0.1667, 0.3823], ["Si", 0.5, 0.5, 0.3823], ["Si", 0.6667, 0.8333, 0.3823], ["Si", 0.5, 1.0, 0.3823], ["Si", 0.6667, 0.3333, 0.3823], ["Si", 0.8333, 0.6667, 0.3823], ["Si", 0.8333, 0.1667, 0.3823], ["C", 0.1667, 0.6667, 0.3684], ["C", 0.3333, 0.0, 0.3684], ["C", 0.1667, 0.1667, 0.3684], ["C", 0.3333, 0.5, 0.3684], ["C", 0.5, 0.8333, 0.3684], ["C", 0.5, 0.3333, 0.3684], ["C", 0.6667, 0.6667, 0.3684], ["C", 0.8333, 0.0, 0.3684], ["C", 0.6667, 0.1667, 0.3684], ["C", 0.8333, 0.5, 0.3684], ["C", 0.0, 0.8333, 0.3684], ["C", 0.0, 0.3333, 0.3684], ["H", 0.1667, 0.6667, 0.3448], ["H", 0.3333, 0.0, 0.3448], ["H", 0.1667, 0.1667, 0.3448], ["H", 0.3333, 0.5, 0.3448], ["H", 0.5, 0.8333, 0.3448], ["H", 0.5, 0.3333, 0.3448], ["H", 0.6667, 0.6667, 0.3448], ["H", 0.8333, 0.0, 0.3448], ["H", 0.6667, 0.1667, 0.3448], ["H", 0.8333, 0.5, 0.3448], ["H", 0.0, 0.8333, 0.3448], ["H", 0.0, 0.3333, 0.3448], ["Si", 0.9964, 0.4967, 0.9992], ["Si", 0.1593, 0.8312, 0.999], ["Si", 0.9928, 0.9981, 0.9996], ["Si", 0.1591, 0.3328, 0.0005], ["Si", 0.332, 0.6739, 0.9998], ["Si", 0.3276, 0.1696, 0.9992], ["Si", 0.4941, 0.5009, 0.0001], ["Si", 0.6583, 0.8389, 0.998], ["Si", 0.4971, 0.0104, 0.0], ["Si", 0.6639, 0.339, 0.0016], ["Si", 0.8346, 0.67, 0.9998], ["Si", 0.8273, 0.172, 0.0014], ["C", 0.1621, 0.6666, 0.013], ["C", 0.326, 0.0008, 0.0127], ["C", 0.161, 0.1654, 0.0137], ["C", 0.3298, 0.5039, 0.0133], ["C", 0.497, 0.8396, 0.0137], ["C", 0.4953, 0.3351, 0.0141], ["C", 0.6641, 0.671, 0.0116], ["C", 0.8273, 0.0023, 0.0126], ["C", 0.6631, 0.172, 0.015], ["C", 0.8328, 0.5032, 0.0138], ["C", 0.9975, 0.8349, 0.0141], ["C", 0.9948, 0.3335, 0.0148], ["Si", 0.1658, 0.6666, 0.0552], ["Si", 0.3316, 0.9999, 0.0551], ["Si", 0.1657, 0.166, 0.0554], ["Si", 0.3329, 0.5009, 0.0553], ["Si", 0.4998, 0.8344, 0.0554], ["Si", 0.4988, 0.3334, 0.0557], ["Si", 0.6662, 0.6677, 0.0548], ["Si", 0.8322, 0.0002, 0.0552], ["Si", 0.6661, 0.1675, 0.0562], ["Si", 0.8337, 0.5007, 0.0556], ["Si", 0.0001, 0.8337, 0.0556], ["Si", 0.9992, 0.3334, 0.056], ["C", 0.1667, 0.5, 0.0693], ["C", 0.3333, 0.8333, 0.0693], ["C", 0.1667, 1.0, 0.0693], ["C", 0.3333, 0.3333, 0.0693], ["C", 0.5, 0.6667, 0.0693], ["C", 0.5, 0.1667, 0.0693], ["C", 0.6667, 0.5, 0.0693], ["C", 0.8333, 0.8333, 0.0693], ["C", 0.6667, 1.0, 0.0693], ["C", 0.8333, 0.3333, 0.0693], ["C", 0.0, 0.6667, 0.0693], ["C", 0.0, 0.1667, 0.0693], ["Si", 0.1667, 0.5, 0.1111], ["Si", 0.3333, 0.8333, 0.1111], ["Si", 0.1667, 1.0, 0.1111], ["Si", 0.3333, 0.3333, 0.1111], ["Si", 0.5, 0.6667, 0.1111], ["Si", 0.5, 0.1667, 0.1111], ["Si", 0.6667, 0.5, 0.1111], ["Si", 0.8333, 0.8333, 0.1111], ["Si", 0.6667, 1.0, 0.1111], ["Si", 0.8333, 0.3333, 0.1111], ["Si", 0.0, 0.6667, 0.1111], ["Si", 0.0, 0.1667, 0.1111], ["C", 0.1667, 0.6667, 0.125], ["C", 0.3333, 0.0, 0.125], ["C", 0.1667, 0.1667, 0.125], ["C", 0.3333, 0.5, 0.125], ["C", 0.5, 0.8333, 0.125], ["C", 0.5, 0.3333, 0.125], ["C", 0.6667, 0.6667, 0.125], ["C", 0.8333, 0.0, 0.125], ["C", 0.6667, 0.1667, 0.125], ["C", 0.8333, 0.5, 0.125], ["C", 0.0, 0.8333, 0.125], ["C", 0.0, 0.3333, 0.125], ["Si", 0.1667, 0.6667, 0.1666], ["Si", 0.3333, 0.0, 0.1666], ["Si", 0.1667, 0.1667, 0.1666], ["Si", 0.3333, 0.5, 0.1666], ["Si", 0.5, 0.8333, 0.1666], ["Si", 0.5, 0.3333, 0.1666], ["Si", 0.6667, 0.6667, 0.1666], ["Si", 0.8333, 0.0, 0.1666], ["Si", 0.6667, 0.1667, 0.1666], ["Si", 0.8333, 0.5, 0.1666], ["Si", 0.0, 0.8333, 0.1666], ["Si", 0.0, 0.3333, 0.1666], ["C", 1.0, 0.5, 0.1804], ["C", 0.1667, 0.8333, 0.1804], ["C", 0.0, 0.0, 0.1804], ["C", 0.1667, 0.3333, 0.1804], ["C", 0.3333, 0.6667, 0.1804], ["C", 0.3333, 0.1667, 0.1804], ["C", 0.5, 0.5, 0.1804], ["C", 0.6667, 0.8333, 0.1804], ["C", 0.5, 1.0, 0.1804], ["C", 0.6667, 0.3333, 0.1804], ["C", 0.8333, 0.6667, 0.1804], ["C", 0.8333, 0.1667, 0.1804], ["Si", 1.0, 0.5, 0.2221], ["Si", 0.1667, 0.8333, 0.2221], ["Si", 0.0, 0.0, 0.2221], ["Si", 0.1667, 0.3333, 0.2221], ["Si", 0.3333, 0.6667, 0.2221], ["Si", 0.3333, 0.1667, 0.2221], ["Si", 0.5, 0.5, 0.2221], ["Si", 0.6667, 0.8333, 0.2221], ["Si", 0.5, 1.0, 0.2221], ["Si", 0.6667, 0.3333, 0.2221], ["Si", 0.8333, 0.6667, 0.2221], ["Si", 0.8333, 0.1667, 0.2221], ["C", 0.1667, 0.6667, 0.236], ["C", 0.3333, 0.0, 0.236], ["C", 0.1667, 0.1667, 0.236], ["C", 0.3333, 0.5, 0.236], ["C", 0.5, 0.8333, 0.236], ["C", 0.5, 0.3333, 0.236], ["C", 0.6667, 0.6667, 0.236], ["C", 0.8333, 0.0, 0.236], ["C", 0.6667, 0.1667, 0.236], ["C", 0.8333, 0.5, 0.236], ["C", 0.0, 0.8333, 0.236], ["C", 0.0, 0.3333, 0.236], ["H", 0.1667, 0.6667, 0.2596], ["H", 0.3333, 0.0, 0.2596], ["H", 0.1667, 0.1667, 0.2596], ["H", 0.3333, 0.5, 0.2596], ["H", 0.5, 0.8333, 0.2596], ["H", 0.5, 0.3333, 0.2596], ["H", 0.6667, 0.6667, 0.2596], ["H", 0.8333, 0.0, 0.2596], ["H", 0.6667, 0.1667, 0.2596], ["H", 0.8333, 0.5, 0.2596], ["H", 0.0, 0.8333, 0.2596], ["H", 0.0, 0.3333, 0.2596], ["N", 0.6495, 0.3542, 0.8412], ["O", 0.9133, 0.9016, 0.7329], ["Al", 0.4891, 0.8384, 0.6548], ["O", 0.6964, 0.6631, 0.8519], ["Al", 0.3847, 0.9823, 0.8274], ["Al", 0.7629, 0.0599, 0.7752], ["Mg", 0.7144, 0.2026, 0.8294], ["O", 0.8202, 0.1901, 0.9641], ["O", 0.3977, 0.6246, 0.8008], ["O", 0.5159, 0.0044, 0.6405], ["Al", 0.6621, 0.6774, 0.6571], ["Al", 0.3114, 0.6015, 0.7288], ["N", 0.1086, 0.2061, 0.7017], ["Al", 0.3144, 0.3395, 0.9476], ["Mg", 0.688, 0.7662, 0.7334], ["O", 0.1875, 0.4676, 0.8583], ["Al", 0.7723, 0.6537, 0.887], ["Mg", 0.8109, 0.9398, 0.9348], ["N", 0.3479, 0.1151, 0.811], ["Al", 0.664, 0.1944, 0.9469], ["O", 0.5115, 0.4369, 0.7966], ["Mg", 0.9386, 0.7322, 0.721], ["Al", 0.5087, 0.3297, 0.6573], ["N", 0.0416, 0.1656, 0.8619], ["Mg", 0.9102, 0.8051, 0.7764], ["Mg", 0.6928, 0.4892, 0.7767], ["O", 0.0691, 0.7594, 0.7591], ["N", 0.4565, 0.92, 0.9083], ["O", 0.8462, 0.6708, 0.9635], ["Al", 0.4735, 0.3013, 0.8236], ["Al", 0.0783, 0.3527, 0.7139], ["O", 0.9663, 0.9657, 0.9639], ["Mg", 0.2786, 0.8869, 0.7636], ["O", 0.3572, 0.19, 0.6397], ["O", 0.181, 0.4363, 0.7477], ["Mg", 0.3208, 0.0314, 0.9329], ["O", 0.6484, 0.1302, 0.7726], ["Mg", 0.6243, 0.4956, 0.716], ["Al", 0.4834, 0.8657, 0.945], ["O", 0.3421, 0.7044, 0.9635], ["Mg", 0.0125, 0.153, 0.6614], ["O", 0.1695, 0.3284, 0.641], ["Al", 0.7664, 0.5531, 0.8362], ["O", 0.85, 0.1682, 0.6431], ["Al", 0.0232, 0.0885, 0.7353], ["O", 0.7572, 0.6379, 0.7478], ["O", 0.4251, 0.7209, 0.8532], ["O", 0.8597, 0.3107, 0.8624], ["O", 0.8154, 0.5155, 0.7008], ["O", 0.8137, 0.6637, 0.6408], ["N", 0.6412, 0.4685, 0.9011], ["O", 0.4847, 0.4842, 0.9635], ["O", 0.327, 0.1844, 0.9627], ["O", 0.0026, 0.4801, 0.9631], ["O", 0.388, 0.8611, 0.7994], ["Mg", 0.5066, 0.606, 0.8361], ["Al", 0.0052, 0.6068, 0.7835], ["Al", 0.9407, 0.2313, 0.8842], ["N", 0.6459, 0.8242, 0.6428], ["Mg", 0.7383, 0.2164, 0.6711], ["O", 0.1263, 0.9589, 0.9169], ["Al", 0.2199, 0.4705, 0.897], ["O", 0.6682, 0.3438, 0.9649], ["Al", 0.9802, 0.0973, 0.824], ["O", 0.1915, 0.8364, 0.6377], ["O", 0.2482, 0.644, 0.9049], ["O", 0.1159, 0.5848, 0.8109], ["O", 0.414, 0.166, 0.8961], ["O", 0.6536, 0.6677, 0.6943], ["O", 0.2508, 0.822, 0.8496], ["Al", 0.8346, 0.4077, 0.7283], ["O", 0.9051, 0.3263, 0.7048], ["O", 0.8365, 0.7886, 0.9147], ["Al", 0.4694, 0.7611, 0.7725], ["N", 0.0157, 0.9582, 0.8092], ["N", 0.5056, 0.032, 0.9624], ["O", 0.6585, 0.8737, 0.7677], ["O", 0.4461, 0.3464, 0.6928], ["Al", 0.993, 0.2965, 0.9438], ["Mg", 0.1565, 0.6457, 0.9419], ["Mg", 0.6685, 0.5117, 0.9439], ["N", 0.6886, 0.3589, 0.6465], ["Mg", 0.1889, 0.6697, 0.6668], ["O", 0.2216, 0.521, 0.6948], ["N", 0.2972, 0.3537, 0.9082], ["O", 0.5946, 0.1204, 0.7029], ["Mg", 0.2881, 0.1676, 0.715], ["N", 0.1629, 0.2738, 0.8049], ["O", 0.5389, 0.0557, 0.8508], ["Al", 0.3038, 0.6969, 0.8226], ["O", 0.6516, 0.3479, 0.7421], ["O", 0.3882, 0.824, 0.6869], ["Mg", 0.0275, 0.5149, 0.8528], ["Mg", 0.1134, 0.1176, 0.8997], ["Mg", 0.2993, 0.4017, 0.6744], ["O", 0.393, 0.3724, 0.8514], ["Al", 0.3548, 0.7864, 0.88], ["N", 0.1527, 0.3265, 0.9636], ["Al", 0.5736, 0.1585, 0.7416], ["Al", 0.9908, 0.8368, 0.9412], ["Mg", 0.0361, 0.3371, 0.7793], ["O", 0.2601, 0.0114, 0.6878], ["O", 0.4695, 0.6137, 0.7445], ["O", 0.9214, 0.1276, 0.9173], ["Mg", 0.0264, 0.801, 0.836], ["O", 0.3393, 0.677, 0.6389], ["O", 0.9315, 0.4477, 0.7619], ["O", 0.0247, 0.7368, 0.6813], ["O", 0.339, 0.7566, 0.747], ["Al", 0.5274, 0.0915, 0.8886], ["O", 0.8359, 0.124, 0.8113], ["O", 0.51, 0.4991, 0.6419], ["Mg", 0.3452, 0.4443, 0.7779], ["O", 0.9245, 0.1566, 0.7544], ["N", 0.9, 0.5989, 0.8684], ["O", 0.0031, 0.529, 0.6425], ["Al", 0.8729, 0.5577, 0.6633], ["O", 0.1415, 0.8163, 0.9618], ["O", 0.3868, 0.047, 0.7368], ["N", 0.8703, 0.6279, 0.8037], ["O", 0.1869, 0.1266, 0.7542], ["O", 0.6397, 0.8522, 0.9609], ["O", 0.0294, 0.99, 0.6427], ["Al", 0.405, 0.9869, 0.6997], ["Al", 0.1215, 0.9086, 0.663], ["Al", 0.1887, 0.1121, 0.7937], ["O", 0.0351, 0.3866, 0.9092], ["Al", 0.2034, 0.322, 0.8439], ["O", 0.6904, 0.2269, 0.9081], ["Al", 0.7484, 0.3919, 0.8796], ["Al", 0.4502, 0.3481, 0.8892]]}, "structure_after_r2scan": {"lattice_angstrom": [[9.228, 5.328, 0.0], [-9.228, 5.328, 0.0], [0.0, 0.0, 45.342]], "sites_fractional": [["Si", 0.0033, 0.5029, 0.6053], ["Si", 0.1748, 0.8322, 0.6024], ["Si", 0.0075, 0.9944, 0.6054], ["Si", 0.168, 0.3305, 0.6053], ["Si", 0.3352, 0.6654, 0.6026], ["Si", 0.3389, 0.1689, 0.6039], ["Si", 0.5019, 0.4981, 0.6036], ["Si", 0.6657, 0.8334, 0.6057], ["Si", 0.5048, 0.0026, 0.6044], ["Si", 0.6753, 0.3363, 0.6071], ["Si", 0.8328, 0.6653, 0.6033], ["Si", 0.8382, 0.1652, 0.6064], ["C", 0.1688, 0.6638, 0.5895], ["C", 0.3384, 0.0026, 0.5901], ["C", 0.1688, 0.1645, 0.5909], ["C", 0.3352, 0.4973, 0.5909], ["C", 0.502, 0.8346, 0.5898], ["C", 0.5069, 0.3349, 0.5907], ["C", 0.6675, 0.667, 0.5906], ["C", 0.8388, 0.9982, 0.5924], ["C", 0.6728, 0.169, 0.5919], ["C", 0.8367, 0.5009, 0.591], ["C", 0.0029, 0.8295, 0.5906], ["C", 0.0024, 0.3344, 0.5919], ["Si", 0.1665, 0.6656, 0.5484], ["Si", 0.3346, 0.0008, 0.5487], ["Si", 0.1665, 0.166, 0.5492], ["Si", 0.3334, 0.499, 0.5489], ["Si", 0.5005, 0.8339, 0.5487], ["Si", 0.5018, 0.3336, 0.549], ["Si", 0.6664, 0.6668, 0.5489], ["Si", 0.8344, 0.9998, 0.5498], ["Si", 0.6679, 0.1675, 0.5497], ["Si", 0.8335, 0.4995, 0.5491], ["Si", 0.0001, 0.8327, 0.5488], ["Si", 0.0001, 0.3336, 0.5497], ["C", 0.1667, 0.5, 0.5351], ["C", 0.3333, 0.8333, 0.5351], ["C", 0.1667, 1.0, 0.5351], ["C", 0.3333, 0.3333, 0.5351], ["C", 0.5, 0.6667, 0.5351], ["C", 0.5, 0.1667, 0.5351], ["C", 0.6667, 0.5, 0.5351], ["C", 0.8333, 0.8333, 0.5351], ["C", 0.6667, 1.0, 0.5351], ["C", 0.8333, 0.3333, 0.5351], ["C", 0.0, 0.6667, 0.5351], ["C", 0.0, 0.1667, 0.5351], ["Si", 0.1667, 0.5, 0.4933], ["Si", 0.3333, 0.8333, 0.4933], ["Si", 0.1667, 1.0, 0.4933], ["Si", 0.3333, 0.3333, 0.4933], ["Si", 0.5, 0.6667, 0.4933], ["Si", 0.5, 0.1667, 0.4933], ["Si", 0.6667, 0.5, 0.4933], ["Si", 0.8333, 0.8333, 0.4933], ["Si", 0.6667, 1.0, 0.4933], ["Si", 0.8333, 0.3333, 0.4933], ["Si", 0.0, 0.6667, 0.4933], ["Si", 0.0, 0.1667, 0.4933], ["C", 0.1667, 0.6667, 0.4794], ["C", 0.3333, 0.0, 0.4794], ["C", 0.1667, 0.1667, 0.4794], ["C", 0.3333, 0.5, 0.4794], ["C", 0.5, 0.8333, 0.4794], ["C", 0.5, 0.3333, 0.4794], ["C", 0.6667, 0.6667, 0.4794], ["C", 0.8333, 0.0, 0.4794], ["C", 0.6667, 0.1667, 0.4794], ["C", 0.8333, 0.5, 0.4794], ["C", 0.0, 0.8333, 0.4794], ["C", 0.0, 0.3333, 0.4794], ["Si", 0.1667, 0.6667, 0.4378], ["Si", 0.3333, 0.0, 0.4378], ["Si", 0.1667, 0.1667, 0.4378], ["Si", 0.3333, 0.5, 0.4378], ["Si", 0.5, 0.8333, 0.4378], ["Si", 0.5, 0.3333, 0.4378], ["Si", 0.6667, 0.6667, 0.4378], ["Si", 0.8333, 0.0, 0.4378], ["Si", 0.6667, 0.1667, 0.4378], ["Si", 0.8333, 0.5, 0.4378], ["Si", 0.0, 0.8333, 0.4378], ["Si", 0.0, 0.3333, 0.4378], ["C", 1.0, 0.5, 0.424], ["C", 0.1667, 0.8333, 0.424], ["C", 0.0, 0.0, 0.424], ["C", 0.1667, 0.3333, 0.424], ["C", 0.3333, 0.6667, 0.424], ["C", 0.3333, 0.1667, 0.424], ["C", 0.5, 0.5, 0.424], ["C", 0.6667, 0.8333, 0.424], ["C", 0.5, 1.0, 0.424], ["C", 0.6667, 0.3333, 0.424], ["C", 0.8333, 0.6667, 0.424], ["C", 0.8333, 0.1667, 0.424], ["Si", 1.0, 0.5, 0.3823], ["Si", 0.1667, 0.8333, 0.3823], ["Si", 0.0, 0.0, 0.3823], ["Si", 0.1667, 0.3333, 0.3823], ["Si", 0.3333, 0.6667, 0.3823], ["Si", 0.3333, 0.1667, 0.3823], ["Si", 0.5, 0.5, 0.3823], ["Si", 0.6667, 0.8333, 0.3823], ["Si", 0.5, 1.0, 0.3823], ["Si", 0.6667, 0.3333, 0.3823], ["Si", 0.8333, 0.6667, 0.3823], ["Si", 0.8333, 0.1667, 0.3823], ["C", 0.1667, 0.6667, 0.3684], ["C", 0.3333, 0.0, 0.3684], ["C", 0.1667, 0.1667, 0.3684], ["C", 0.3333, 0.5, 0.3684], ["C", 0.5, 0.8333, 0.3684], ["C", 0.5, 0.3333, 0.3684], ["C", 0.6667, 0.6667, 0.3684], ["C", 0.8333, 0.0, 0.3684], ["C", 0.6667, 0.1667, 0.3684], ["C", 0.8333, 0.5, 0.3684], ["C", 0.0, 0.8333, 0.3684], ["C", 0.0, 0.3333, 0.3684], ["H", 0.1667, 0.6667, 0.3448], ["H", 0.3333, 0.0, 0.3448], ["H", 0.1667, 0.1667, 0.3448], ["H", 0.3333, 0.5, 0.3448], ["H", 0.5, 0.8333, 0.3448], ["H", 0.5, 0.3333, 0.3448], ["H", 0.6667, 0.6667, 0.3448], ["H", 0.8333, 0.0, 0.3448], ["H", 0.6667, 0.1667, 0.3448], ["H", 0.8333, 0.5, 0.3448], ["H", 0.0, 0.8333, 0.3448], ["H", 0.0, 0.3333, 0.3448], ["Si", 0.9968, 0.4962, 0.9989], ["Si", 0.1604, 0.8289, 0.9997], ["Si", 0.9929, 0.9946, 0.999], ["Si", 0.1578, 0.3291, 0.9996], ["Si", 0.332, 0.6708, 0.0], ["Si", 0.3278, 0.1663, 0.9993], ["Si", 0.4936, 0.4973, 0.9997], ["Si", 0.6587, 0.8353, 0.998], ["Si", 0.4979, 0.0067, 0.0001], ["Si", 0.6641, 0.3359, 0.0014], ["Si", 0.8346, 0.6667, 0.9999], ["Si", 0.8287, 0.171, 0.0015], ["C", 0.1632, 0.665, 0.0135], ["C", 0.3273, 0.9989, 0.0129], ["C", 0.1607, 0.1627, 0.0135], ["C", 0.3291, 0.5005, 0.0129], ["C", 0.4976, 0.8368, 0.0138], ["C", 0.4956, 0.3326, 0.014], ["C", 0.6637, 0.6679, 0.0114], ["C", 0.8282, 0.0004, 0.0122], ["C", 0.6636, 0.1695, 0.015], ["C", 0.8321, 0.5005, 0.0139], ["C", 0.9975, 0.8326, 0.0141], ["C", 0.9958, 0.3325, 0.0147], ["Si", 0.1658, 0.6661, 0.0552], ["Si", 0.3318, 0.9996, 0.0551], ["Si", 0.1654, 0.1653, 0.0551], ["Si", 0.3325, 0.5, 0.055], ["Si", 0.4999, 0.834, 0.0554], ["Si", 0.4989, 0.3329, 0.0555], ["Si", 0.6659, 0.667, 0.0547], ["Si", 0.8324, 0.9999, 0.055], ["Si", 0.6662, 0.1672, 0.0561], ["Si", 0.8336, 0.5001, 0.0555], ["Si", 0.0001, 0.8333, 0.0555], ["Si", 0.9995, 0.3333, 0.0557], ["C", 0.1667, 0.5, 0.0693], ["C", 0.3333, 0.8333, 0.0693], ["C", 0.1667, 1.0, 0.0693], ["C", 0.3333, 0.3333, 0.0693], ["C", 0.5, 0.6667, 0.0693], ["C", 0.5, 0.1667, 0.0693], ["C", 0.6667, 0.5, 0.0693], ["C", 0.8333, 0.8333, 0.0693], ["C", 0.6667, 1.0, 0.0693], ["C", 0.8333, 0.3333, 0.0693], ["C", 0.0, 0.6667, 0.0693], ["C", 0.0, 0.1667, 0.0693], ["Si", 0.1667, 0.5, 0.1111], ["Si", 0.3333, 0.8333, 0.1111], ["Si", 0.1667, 1.0, 0.1111], ["Si", 0.3333, 0.3333, 0.1111], ["Si", 0.5, 0.6667, 0.1111], ["Si", 0.5, 0.1667, 0.1111], ["Si", 0.6667, 0.5, 0.1111], ["Si", 0.8333, 0.8333, 0.1111], ["Si", 0.6667, 1.0, 0.1111], ["Si", 0.8333, 0.3333, 0.1111], ["Si", 0.0, 0.6667, 0.1111], ["Si", 0.0, 0.1667, 0.1111], ["C", 0.1667, 0.6667, 0.125], ["C", 0.3333, 0.0, 0.125], ["C", 0.1667, 0.1667, 0.125], ["C", 0.3333, 0.5, 0.125], ["C", 0.5, 0.8333, 0.125], ["C", 0.5, 0.3333, 0.125], ["C", 0.6667, 0.6667, 0.125], ["C", 0.8333, 0.0, 0.125], ["C", 0.6667, 0.1667, 0.125], ["C", 0.8333, 0.5, 0.125], ["C", 0.0, 0.8333, 0.125], ["C", 0.0, 0.3333, 0.125], ["Si", 0.1667, 0.6667, 0.1666], ["Si", 0.3333, 0.0, 0.1666], ["Si", 0.1667, 0.1667, 0.1666], ["Si", 0.3333, 0.5, 0.1666], ["Si", 0.5, 0.8333, 0.1666], ["Si", 0.5, 0.3333, 0.1666], ["Si", 0.6667, 0.6667, 0.1666], ["Si", 0.8333, 0.0, 0.1666], ["Si", 0.6667, 0.1667, 0.1666], ["Si", 0.8333, 0.5, 0.1666], ["Si", 0.0, 0.8333, 0.1666], ["Si", 0.0, 0.3333, 0.1666], ["C", 1.0, 0.5, 0.1804], ["C", 0.1667, 0.8333, 0.1804], ["C", 0.0, 0.0, 0.1804], ["C", 0.1667, 0.3333, 0.1804], ["C", 0.3333, 0.6667, 0.1804], ["C", 0.3333, 0.1667, 0.1804], ["C", 0.5, 0.5, 0.1804], ["C", 0.6667, 0.8333, 0.1804], ["C", 0.5, 1.0, 0.1804], ["C", 0.6667, 0.3333, 0.1804], ["C", 0.8333, 0.6667, 0.1804], ["C", 0.8333, 0.1667, 0.1804], ["Si", 1.0, 0.5, 0.2221], ["Si", 0.1667, 0.8333, 0.2221], ["Si", 0.0, 0.0, 0.2221], ["Si", 0.1667, 0.3333, 0.2221], ["Si", 0.3333, 0.6667, 0.2221], ["Si", 0.3333, 0.1667, 0.2221], ["Si", 0.5, 0.5, 0.2221], ["Si", 0.6667, 0.8333, 0.2221], ["Si", 0.5, 1.0, 0.2221], ["Si", 0.6667, 0.3333, 0.2221], ["Si", 0.8333, 0.6667, 0.2221], ["Si", 0.8333, 0.1667, 0.2221], ["C", 0.1667, 0.6667, 0.236], ["C", 0.3333, 0.0, 0.236], ["C", 0.1667, 0.1667, 0.236], ["C", 0.3333, 0.5, 0.236], ["C", 0.5, 0.8333, 0.236], ["C", 0.5, 0.3333, 0.236], ["C", 0.6667, 0.6667, 0.236], ["C", 0.8333, 0.0, 0.236], ["C", 0.6667, 0.1667, 0.236], ["C", 0.8333, 0.5, 0.236], ["C", 0.0, 0.8333, 0.236], ["C", 0.0, 0.3333, 0.236], ["H", 0.1667, 0.6667, 0.2596], ["H", 0.3333, 0.0, 0.2596], ["H", 0.1667, 0.1667, 0.2596], ["H", 0.3333, 0.5, 0.2596], ["H", 0.5, 0.8333, 0.2596], ["H", 0.5, 0.3333, 0.2596], ["H", 0.6667, 0.6667, 0.2596], ["H", 0.8333, 0.0, 0.2596], ["H", 0.6667, 0.1667, 0.2596], ["H", 0.8333, 0.5, 0.2596], ["H", 0.0, 0.8333, 0.2596], ["H", 0.0, 0.3333, 0.2596], ["N", 0.6463, 0.3291, 0.8416], ["O", 0.9125, 0.8822, 0.7333], ["Al", 0.4855, 0.8301, 0.6548], ["O", 0.698, 0.6424, 0.8515], ["Al", 0.378, 0.9559, 0.8273], ["Al", 0.7599, 0.0356, 0.7762], ["Mg", 0.7086, 0.1733, 0.831], ["O", 0.8215, 0.1908, 0.9645], ["O", 0.3968, 0.5991, 0.8017], ["O", 0.5146, 0.9977, 0.6405], ["Al", 0.661, 0.6703, 0.6574], ["Al", 0.3088, 0.5764, 0.7294], ["N", 0.1052, 0.1883, 0.7017], ["Al", 0.3136, 0.3297, 0.9471], ["Mg", 0.6887, 0.7475, 0.7338], ["O", 0.1865, 0.4491, 0.8572], ["Al", 0.7768, 0.6349, 0.8865], ["Mg", 0.8055, 0.916, 0.9336], ["N", 0.3437, 0.0907, 0.8116], ["Al", 0.6633, 0.1879, 0.9469], ["O", 0.5073, 0.4037, 0.7946], ["Mg", 0.9363, 0.7133, 0.7212], ["Al", 0.5075, 0.3243, 0.6571], ["N", 0.0504, 0.1438, 0.8625], ["Mg", 0.9092, 0.7825, 0.7768], ["Mg", 0.6925, 0.4649, 0.7764], ["O", 0.0685, 0.7374, 0.7592], ["N", 0.4363, 0.9038, 0.9092], ["O", 0.847, 0.6662, 0.9637], ["Al", 0.4719, 0.2776, 0.8232], ["Al", 0.0731, 0.3331, 0.7142], ["O", 0.9669, 0.959, 0.9632], ["Mg", 0.2781, 0.8617, 0.7635], ["O", 0.3554, 0.1866, 0.6396], ["O", 0.1783, 0.4121, 0.7479], ["Mg", 0.3138, 0.0039, 0.9369], ["O", 0.6462, 0.1065, 0.7725], ["Mg", 0.6225, 0.4786, 0.7163], ["Al", 0.4834, 0.8583, 0.9453], ["O", 0.3422, 0.6991, 0.9637], ["Mg", 0.0049, 0.1429, 0.6614], ["O", 0.164, 0.3191, 0.641], ["Al", 0.7636, 0.5276, 0.8361], ["O", 0.8464, 0.1615, 0.6425], ["Al", 0.0209, 0.0691, 0.7355], ["O", 0.7561, 0.6171, 0.7481], ["O", 0.4221, 0.7037, 0.8542], ["O", 0.8559, 0.2816, 0.8632], ["O", 0.8155, 0.4978, 0.7004], ["O", 0.8123, 0.6574, 0.6406], ["N", 0.6435, 0.4535, 0.9011], ["O", 0.4834, 0.4771, 0.9632], ["O", 0.3261, 0.1753, 0.9625], ["O", 0.0032, 0.4864, 0.9633], ["O", 0.3827, 0.8336, 0.7999], ["Mg", 0.5071, 0.591, 0.8376], ["Al", 0.0036, 0.5833, 0.783], ["Al", 0.9409, 0.2019, 0.8841], ["N", 0.6426, 0.8161, 0.6431], ["Mg", 0.7288, 0.2026, 0.6699], ["O", 0.1285, 0.9384, 0.9163], ["Al", 0.2186, 0.4529, 0.8963], ["O", 0.6667, 0.3373, 0.9648], ["Al", 0.9806, 0.0731, 0.8245], ["O", 0.1873, 0.8304, 0.6378], ["O", 0.2412, 0.6232, 0.9044], ["O", 0.1123, 0.5564, 0.8101], ["O", 0.3937, 0.1495, 0.8922], ["O", 0.6588, 0.6539, 0.6945], ["O", 0.2406, 0.7961, 0.8491], ["Al", 0.8316, 0.3869, 0.7275], ["O", 0.8998, 0.3028, 0.7045], ["O", 0.8377, 0.7699, 0.9141], ["Al", 0.4669, 0.7346, 0.7731], ["N", 0.0151, 0.9336, 0.8095], ["N", 0.506, 0.0247, 0.9625], ["O", 0.655, 0.8493, 0.7683], ["O", 0.4439, 0.3348, 0.6928], ["Al", 0.9852, 0.263, 0.9419], ["Mg", 0.1595, 0.6382, 0.9418], ["Mg", 0.6696, 0.5055, 0.9438], ["N", 0.6869, 0.3536, 0.6462], ["Mg", 0.1849, 0.6598, 0.6667], ["O", 0.2166, 0.5033, 0.6954], ["N", 0.3066, 0.3479, 0.9075], ["O", 0.5898, 0.1036, 0.7024], ["Mg", 0.286, 0.1543, 0.7154], ["N", 0.1572, 0.2484, 0.805], ["O", 0.5281, 0.0283, 0.8517], ["Al", 0.2984, 0.6685, 0.8232], ["O", 0.65, 0.3264, 0.7414], ["O", 0.382, 0.8116, 0.6867], ["Mg", 0.0199, 0.4856, 0.8523], ["Mg", 0.1749, 0.1036, 0.8923], ["Mg", 0.2891, 0.379, 0.6749], ["O", 0.3951, 0.3592, 0.8502], ["Al", 0.346, 0.7683, 0.8803], ["N", 0.1494, 0.3155, 0.9626], ["Al", 0.5715, 0.1369, 0.7416], ["Al", 0.992, 0.8275, 0.9413], ["Mg", 0.0342, 0.3163, 0.7796], ["O", 0.2575, 0.0011, 0.6877], ["O", 0.4668, 0.5869, 0.7447], ["O", 0.8821, 0.1018, 0.9172], ["Mg", 0.025, 0.7731, 0.8356], ["O", 0.3354, 0.6711, 0.6387], ["O", 0.9302, 0.4267, 0.7608], ["O", 0.0197, 0.7263, 0.6811], ["O", 0.3387, 0.7319, 0.7474], ["Al", 0.5108, 0.0736, 0.8885], ["O", 0.8286, 0.0916, 0.8129], ["O", 0.51, 0.4935, 0.6417], ["Mg", 0.3434, 0.4178, 0.7778], ["O", 0.9211, 0.1333, 0.7555], ["N", 0.8977, 0.5725, 0.8681], ["O", 0.0008, 0.5229, 0.6419], ["Al", 0.8682, 0.5469, 0.6628], ["O", 0.1469, 0.8168, 0.9626], ["O", 0.3841, 0.0246, 0.7372], ["N", 0.8689, 0.6025, 0.8037], ["O", 0.1855, 0.1088, 0.7543], ["O", 0.6389, 0.8436, 0.9608], ["O", 0.0264, 0.9831, 0.6425], ["Al", 0.3998, 0.9735, 0.6995], ["Al", 0.1163, 0.8995, 0.6633], ["Al", 0.1866, 0.0888, 0.7936], ["O", 0.0363, 0.3588, 0.9082], ["Al", 0.2036, 0.3043, 0.8431], ["O", 0.6712, 0.2093, 0.9078], ["Al", 0.7454, 0.3687, 0.88], ["Al", 0.4568, 0.3426, 0.8883]]}, "definitions": "The barrier for holes is the channel's valence edge less the insulator's, and that for electrons is the insulator's conduction edge less the channel's. By our own rule, the glass's valence edge passes over one filled level for every 20 anions, which in oxides usually puts it 0.2 to 0.7 eV under the highest, and with nitrogen can put it further. Its conduction edge passes over up to as many empty levels that are spread over fewer than ten atoms.", "run_times": ["r²SCAN and HSE06 on the channel's crystal (8 atoms): 8 s on 16 vCPUs (Intel Xeon).", "melt, quench and vibrations of the glass with PET-MAD, 6 runs (131 atoms): 2,327 to 3,266 s each on 4 vCPUs (AMD EPYC).", "r²SCAN relaxation of the glass in the DFT code, 6 runs (131 atoms): 96 to 586 s each on 16 vCPUs (AMD EPYC, Intel Xeon).", "levels of the glass in the DFT code, once with HSE06 and twice with dielectric-dependent PBE0, 6 runs (131 atoms): 287 to 531 s each on 16 vCPUs (AMD EPYC, Intel Xeon).", "melt and quench of the insulator on the channel with PET-MAD, 10 runs (299 atoms): 925 to 2,479 s each on 16 vCPUs (AMD EPYC, Intel Xeon).", "r²SCAN relaxation of the stack in the DFT code, 10 runs (395 atoms): 155 to 489 s each on 16 vCPUs (AMD EPYC, Intel Xeon)."]}